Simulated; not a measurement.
{"formula": "TlAlSnTe3", "space_group": "Cmcm", "property": "Bader charges", "method": {"name": "r²SCAN+rVV10, with Bader's analysis of the density", "program": "our DFT code", "known_error": "In our tests on over 100 crystals, our DFT code's and VASP's mean charges of an element differed by 0.01 e in the median, and by about 0.3 e at most, in perchlorates, where our DFT code's match a calculation with all the electrons."}, "notes": ["Sites are numbered by element in the order of the structure's list, and are given only where an element's atoms differ by 0.05 e or more.", "A Bader charge is not an oxidation state: in a salt it's usually smaller, and in an alloy it also counts how the atoms share the space.", "Our own script averages the atoms' charges, and gives any maximum of the density on a bond between two like atoms of a non-metal or metalloid to those atoms.", "The values leave out spin–orbit coupling.", "The remaining notes are on the crystal's structure and ground state.", "The ground state's two gaps alone don't show whether spin–orbit coupling has inverted the bands."], "caution": "The crystal's structure or ground state is in some doubt; see the notes after the results.", "structure": {"cell": {"a": 4.383, "b": 15.079, "c": 11.916}, "sites": [["Tl", "4c", 0, 0.2487, 0.25], ["Al", "4c", 0, 0.545, 0.25], ["Sn", "4a", 0, 0, 0], ["Te", "4c", 0, 0.9358, 0.25], ["Te", "8f", 0, 0.3593, 0.569]], "relaxed_in": "r²SCAN+rVV10", "starting_structure": "a calculated one from the Open Quantum Materials Database"}, "values": {"mean_charges_e": {"Tl": 0.48, "Al": 1.9, "Sn": 0.73, "Te": -1.04}, "charges_of_unlike_sites_e": {"Te1": -1.12, "Te2": -1.0}, "mean_basin_volumes_Å3": {"Tl": 32.4, "Al": 8.8, "Sn": 24.6, "Te": 43.7}}, "ground_state": {"method": "r²SCAN+rVV10", "program": "our DFT code", "energy_above_hull_meV_per_atom": 51, "magnetic_order": "none"}, "notes_on_the_results": {"notes": ["The remaining notes are on the crystal's structure and ground state.", "In r²SCAN+rVV10, a gap as narrow as this crystal's is often half the real one, or less."]}, "run_times": {"this_property": ["Our DFT code, r²SCAN+rVV10 single point with Bader charges (12 atoms, 120 k-points): 51 s on 4 vCPUs (Intel Xeon)."]}}